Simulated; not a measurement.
{"material": "amorphous SiO₂/largely crystalline HfO₂ with an oxide layer of Mg", "family": "dipole layers between amorphous silica and largely crystalline hafnia", "design": {"dopant": "Mg", "codopant": null, "share": 50}, "added_cations_1e14_per_cm2": {"Mg": 7.26}, "method": "Learned potentials made this structure. NEP89 quenched the two films, and PET-MAD relaxed them, and then, with every mass set to 25 u, melted the middle of the stack at 5000 K, held it at 3200 K for 4.5 ps, cooled it to 1400 K in 9 ps and then to 100 K, and relaxed it. r²SCAN at 500 eV (PAW, Γ point, dipole correction) then relaxed it for up to 12 steps, towards 0.12 eV/Å. Atoms tagged 0 stayed where the potentials put them, and those tagged 2 moved as one body. A threshold shift is the vacuum step of a blank, which is the same stack with a layer of HfO₂, less this stack's.", "check_against_measurements": "This method missed its check: for six elements, differences between mean shifts were 0.32 V off, where 0.25 was allowed and predicting no change gives 0.44. That supports a large change's direction, and not its size. The other quantities are unchecked.", "limits": "There is no silicon channel, gate metal or fixed charge, and the layer was put at the interface by hand. The potentials have no explicit long-range electrostatics. PET-MAD's energies favour large dipoles more than r²SCAN's do, so it probably exaggerates differences between layers. The slab's free faces can set its gap.", "note": "This is one small glass. Its step scatters by about 0.8 V from glass to glass, so only the mean of many is a prediction. A state's shares are as the DFT code divides it among the atoms, and another division would give other shares.", "caution": "Some of these results are doubtful; see the notes after them.", "zero_of_the_shifts": "The blank only adds HfO₂ to HfO₂, which should shift nothing, yet its vacuum step lies 0.26 ± 0.05 V from that of the stack with no layer, for an unknown cause. So the zero of these shifts is unsure by about that much, and those from the blank were mostly more negative than the measured ones.", "threshold_shift_of_all_cells_V": {"mean": -0.404, "standard_error": 0.085, "cells": 128, "mean_from_the_stack_with_no_layer": -0.139}, "r2SCAN": {"vacuum_step_hafnia_less_silica_eV": -1.717, "slab_gap_eV": 3.771, "highest_filled_state_shares": {"O": 0.94, "Si": 0.05, "Hf": 0.0, "Mg": 0.01}, "lowest_empty_state_shares": {"O": 0.4, "Si": 0.0, "Hf": 0.59, "Mg": 0.0}, "threshold_shift_V": 0.128, "largest_force_left_eV_per_angstrom": 0.079, "dopants": {"Mg": {"effective_coordination_number": 3.89, "oxygen_bond_angstrom": 1.973, "share_of_its_oxygens_on_Si": 0.56, "share_of_its_oxygens_on_Hf": 0.6}}, "Si_O_Si_bridges": 40, "oxygens_on_one_Si": 15, "O_O_bonds": 0}, "structure_from_the_learned_potentials": {"cell_angstrom": [10.5, 10.5, 28.0], "elements": "O Si O O Si O O O O O O O Si Si O O Si Si O O Si O O O O O O Si Si O Si Si O Si Si Si O Si O O O Si Si O O O O O Si Si O O Si Si O O O O O O Si O O O O Si O O O O Si O O O O Hf O O Hf O O O O O O O Hf O O O O O O Hf O O O O Hf O O O Hf Hf O O Hf Hf O O O O O O O O Hf O Hf O Hf Hf O Hf O Hf O Hf O Hf Hf O Hf O O Hf O Hf Hf O O Hf O Hf Mg Mg O O Mg O O Mg Mg Mg O Mg Mg O O O", "tags": "1110101000100111000001001001111110110001010111110001001000010100101100101222221122111122212121221122121111222111111212221222212121112121222112111111111111111111", "positions_angstrom": [[0.613, 2.912, 11.804], [1.682, 7.062, 11.713], [4.286, 3.737, 14.381], [10.174, 3.996, 5.209], [1.156, 1.347, 11.832], [6.128, 1.006, 5.686], [4.738, 2.413, 9.694], [4.032, 7.667, 8.31], [0.287, 7.834, 7.524], [8.171, 8.088, 7.874], [1.428, 3.286, 15.27], [9.475, 1.37, 5.6], [5.433, 10.312, 6.581], [3.952, 3.856, 9.448], [9.806, 8.772, 9.88], [8.66, 9.004, 12.302], [9.619, 8.668, 8.274], [2.504, 10.096, 6.842], [2.319, 4.42, 5.587], [2.261, 8.677, 6.04], [0.765, 8.012, 5.98], [7.78, 0.812, 13.375], [1.303, 0.606, 6.47], [10.314, 9.224, 5.369], [7.234, 8.951, 14.557], [5.412, 8.695, 6.263], [7.575, 3.194, 5.51], [1.202, 1.73, 14.786], [4.758, 8.876, 11.948], [4.799, 5.15, 9.977], [7.49, 9.729, 13.15], [5.202, 2.382, 14.19], [10.323, 4.065, 9.718], [4.936, 7.294, 7.006], [5.799, 6.041, 10.922], [1.038, 4.118, 10.786], [6.409, 2.52, 7.813], [6.594, 1.3, 8.874], [6.242, 6.45, 7.453], [2.534, 3.835, 10.251], [8.523, 5.543, 8.432], [10.01, 9.216, 11.454], [10.264, 0.127, 6.254], [7.385, 1.287, 10.188], [0.996, 5.632, 11.361], [4.306, 9.475, 10.413], [6.867, 6.832, 9.948], [6.185, 9.632, 12.17], [9.132, 2.937, 5.917], [0.816, 5.0, 5.841], [6.099, 10.469, 8.064], [2.418, 7.697, 10.37], [6.217, 2.586, 6.188], [9.75, 4.507, 8.306], [1.826, 0.757, 15.919], [9.269, 3.171, 7.521], [0.504, 5.069, 7.439], [4.152, 6.164, 6.129], [0.719, 6.55, 5.276], [5.011, 7.265, 11.733], [3.755, 4.588, 6.36], [6.49, 6.096, 15.156], [2.544, 9.824, 8.434], [3.454, 4.271, 7.924], [0.577, 8.18, 12.095], [7.463, 6.754, 8.446], [2.27, 1.028, 10.797], [10.43, 0.273, 11.677], [3.888, 0.28, 6.44], [4.923, 3.544, 5.861], [3.278, 8.668, 9.381], [9.679, 10.195, 7.716], [1.309, 0.35, 18.507], [2.707, 2.445, 20.771], [10.481, 2.437, 20.966], [4.111, 7.686, 21.261], [2.739, 0.688, 22.722], [7.991, 0.689, 22.723], [4.992, 0.728, 17.289], [4.848, 1.164, 15.246], [10.475, 5.933, 20.97], [7.985, 4.188, 22.737], [6.241, 1.943, 18.383], [3.835, 0.669, 19.127], [5.174, 1.914, 12.636], [9.419, 5.985, 17.122], [9.358, 4.184, 21.262], [2.735, 4.185, 22.732], [0.3, 0.682, 22.781], [0.242, 2.465, 17.722], [2.698, 5.931, 20.774], [9.137, 4.161, 19.143], [7.948, 5.931, 20.776], [8.156, 2.421, 18.525], [7.958, 2.447, 20.776], [10.482, 9.432, 20.962], [7.019, 7.422, 17.77], [3.911, 7.688, 19.15], [1.449, 2.436, 22.354], [7.988, 7.684, 22.727], [6.458, 9.824, 17.357], [5.546, 7.691, 22.791], [2.933, 5.934, 18.554], [6.222, 7.914, 15.878], [9.479, 9.234, 17.045], [4.082, 4.436, 19.227], [4.111, 4.188, 21.261], [6.7, 2.439, 22.358], [5.228, 9.436, 20.97], [10.163, 1.256, 14.958], [3.694, 9.746, 16.992], [7.003, 4.408, 17.722], [9.147, 7.677, 19.175], [1.641, 4.354, 18.23], [1.53, 8.457, 15.528], [0.296, 7.685, 22.786], [0.128, 4.286, 16.619], [5.551, 0.688, 22.784], [9.363, 7.682, 21.258], [5.544, 4.188, 22.79], [8.015, 9.271, 18.533], [4.117, 0.689, 21.258], [2.736, 7.684, 22.729], [6.695, 5.937, 22.362], [5.232, 2.44, 20.969], [2.17, 2.298, 18.654], [5.224, 5.939, 20.975], [2.736, 9.357, 18.654], [2.706, 9.435, 20.773], [8.095, 5.918, 18.65], [0.197, 7.581, 16.813], [8.435, 1.457, 16.804], [1.448, 9.432, 22.354], [4.373, 8.028, 15.247], [7.958, 9.435, 20.774], [10.342, 0.635, 16.955], [0.294, 4.183, 22.788], [9.368, 0.684, 21.256], [6.698, 9.436, 22.356], [3.705, 2.576, 17.34], [8.992, 0.582, 19.093], [1.444, 5.932, 22.358], [1.024, 5.958, 15.79], [2.702, 6.951, 15.009], [5.304, 3.603, 18.123], [3.179, 3.864, 15.925], [2.538, 6.737, 13.066], [6.671, 3.111, 14.537], [3.243, 9.973, 14.903], [9.12, 3.763, 15.546], [3.519, 5.714, 16.604], [4.084, 1.155, 11.104], [8.357, 1.992, 14.882], [7.003, 1.893, 11.958], [6.429, 5.058, 12.004], [7.445, 4.582, 15.81], [5.736, 4.991, 13.734], [1.811, 1.292, 13.37], [3.716, 9.431, 13.01], [1.51, 7.62, 18.251]]}, "structure_after_r2SCAN": {"cell_angstrom": [10.5, 10.5, 28.0], "elements": "O Si O O Si O O O O O O O Si Si O O Si Si O O Si O O O O O O Si Si O Si Si O Si Si Si O Si O O O Si Si O O O O O Si Si O O Si Si O O O O O O Si O O O O Si O O O O Si O O O O Hf O O Hf O O O O O O O Hf O O O O O O Hf O O O O Hf O O O Hf Hf O O Hf Hf O O O O O O O O Hf O Hf O Hf Hf O Hf O Hf O Hf O Hf Hf O Hf O O Hf O Hf Hf O O Hf O Hf Mg Mg O O Mg O O Mg Mg Mg O Mg Mg O O O", "tags": "1110101000100111000001001001111110110001010111110001001000010100101100101222221122111122212121221122121111222111111212221222212121112121222112111111111111111111", "positions_angstrom": [[0.644, 2.818, 11.743], [1.682, 6.976, 11.619], [4.307, 3.626, 14.201], [10.174, 3.996, 5.209], [1.188, 1.253, 11.695], [6.128, 1.006, 5.686], [4.757, 2.334, 9.628], [4.032, 7.667, 8.31], [0.287, 7.834, 7.524], [8.171, 8.088, 7.874], [1.425, 3.162, 15.063], [9.475, 1.37, 5.6], [5.433, 10.312, 6.581], [3.978, 3.793, 9.41], [9.846, 8.698, 9.869], [8.69, 8.881, 12.255], [9.619, 8.668, 8.274], [2.504, 10.096, 6.842], [2.319, 4.42, 5.587], [2.261, 8.677, 6.04], [0.765, 8.012, 5.98], [7.782, 0.716, 13.192], [1.303, 0.606, 6.47], [10.314, 9.224, 5.369], [7.226, 8.883, 14.439], [5.412, 8.695, 6.263], [7.575, 3.194, 5.51], [1.233, 1.61, 14.584], [4.761, 8.755, 11.87], [4.854, 5.073, 9.912], [7.489, 9.636, 13.022], [5.227, 2.284, 13.992], [10.335, 3.994, 9.689], [4.936, 7.294, 7.006], [5.837, 5.965, 10.854], [1.06, 4.039, 10.738], [6.409, 2.52, 7.813], [6.594, 1.3, 8.874], [6.242, 6.45, 7.453], [2.58, 3.776, 10.255], [8.523, 5.543, 8.432], [10.044, 9.124, 11.431], [10.264, 0.127, 6.254], [7.435, 1.295, 10.155], [0.969, 5.566, 11.273], [4.307, 9.405, 10.369], [6.874, 6.841, 9.942], [6.192, 9.484, 12.062], [9.132, 2.937, 5.917], [0.816, 5.0, 5.841], [6.099, 10.469, 8.064], [2.385, 7.652, 10.296], [6.217, 2.586, 6.188], [9.75, 4.507, 8.306], [1.852, 0.658, 15.74], [9.269, 3.171, 7.521], [0.504, 5.069, 7.439], [4.152, 6.164, 6.129], [0.719, 6.55, 5.276], [5.004, 7.136, 11.693], [3.755, 4.588, 6.36], [6.536, 5.999, 14.952], [2.544, 9.824, 8.434], [3.454, 4.271, 7.924], [0.607, 8.089, 12.088], [7.463, 6.754, 8.446], [2.263, 0.963, 10.616], [10.463, 0.179, 11.622], [3.888, 0.28, 6.44], [4.923, 3.544, 5.861], [3.253, 8.647, 9.345], [9.679, 10.195, 7.716], [1.305, 0.141, 18.25], [2.723, 2.278, 20.485], [10.498, 2.269, 20.68], [4.128, 7.519, 20.975], [2.756, 0.52, 22.436], [8.007, 0.521, 22.436], [5.014, 0.572, 17.044], [4.914, 1.069, 15.052], [10.491, 5.766, 20.684], [8.001, 4.02, 22.45], [6.255, 1.793, 18.122], [3.841, 0.5, 18.856], [5.171, 1.796, 12.456], [9.389, 5.836, 16.828], [9.374, 4.016, 20.975], [2.752, 4.018, 22.445], [0.317, 0.514, 22.494], [0.234, 2.282, 17.492], [2.715, 5.763, 20.488], [9.179, 4.008, 18.842], [7.965, 5.764, 20.49], [8.169, 2.264, 18.238], [7.974, 2.28, 20.489], [10.498, 9.264, 20.676], [6.999, 7.26, 17.571], [3.942, 7.519, 18.866], [1.465, 2.268, 22.067], [8.004, 7.517, 22.44], [6.454, 9.65, 17.14], [5.563, 7.524, 22.505], [2.959, 5.767, 18.297], [6.211, 7.79, 15.697], [9.483, 9.074, 16.79], [4.157, 4.309, 18.947], [4.128, 4.02, 20.974], [6.716, 2.272, 22.072], [5.244, 9.268, 20.683], [10.204, 1.104, 14.707], [3.71, 9.59, 16.734], [7.043, 4.229, 17.426], [9.184, 7.5, 18.887], [1.692, 4.156, 17.986], [1.529, 8.329, 15.348], [0.313, 7.517, 22.5], [0.127, 4.131, 16.436], [5.567, 0.52, 22.497], [9.379, 7.515, 20.972], [5.56, 4.02, 22.504], [8.032, 9.109, 18.276], [4.133, 0.522, 20.971], [2.752, 7.517, 22.442], [6.711, 5.769, 22.075], [5.249, 2.273, 20.682], [2.179, 2.092, 18.373], [5.241, 5.772, 20.689], [2.745, 9.176, 18.381], [2.722, 9.267, 20.487], [8.087, 5.753, 18.371], [0.19, 7.419, 16.603], [8.441, 1.258, 16.547], [1.464, 9.264, 22.067], [4.379, 7.859, 15.049], [7.974, 9.267, 20.488], [10.353, 0.458, 16.701], [0.31, 4.016, 22.501], [9.384, 0.516, 20.97], [6.714, 9.269, 22.069], [3.719, 2.421, 17.091], [9.007, 0.417, 18.825], [1.46, 5.764, 22.071], [1.066, 5.802, 15.632], [2.707, 6.82, 14.833], [5.324, 3.452, 17.802], [3.162, 3.734, 15.709], [2.597, 6.575, 12.907], [6.714, 3.003, 14.259], [3.184, 9.827, 14.728], [9.162, 3.586, 15.327], [3.563, 5.566, 16.369], [4.079, 1.024, 10.981], [8.398, 1.85, 14.666], [7.031, 1.962, 11.89], [6.505, 4.952, 11.891], [7.517, 4.47, 15.515], [5.666, 4.957, 13.562], [1.911, 1.168, 13.202], [3.688, 9.299, 12.9], [1.519, 7.444, 18.03]]}, "notes_on_the_results": {"known_limit": "The melt's height was fixed by an assumed volume for each oxide, mostly near its crystal's, so the added thickness largely repeats that input, and says little about which volumes suit a glass. Also, the blank's own HfO₂ opens about two Si–O–Si bridges a cell, and leaves about four more oxygens on one Si, so a gain in bridges against the blank needn't mean that a layer makes any. "}, "run_times": ["melt and quench of 2 cells with the learned potential PET-MAD, 64 runs (160 atoms): 1,959 to 4,689 s each on 4 vCPUs (AMD EPYC, Intel Xeon).", "r²SCAN relaxation, 128 runs (160 atoms): 95 to 532 s each on 16 vCPUs (AMD EPYC, Intel Xeon).", "HSE06 single point, 4 runs (160 atoms): 400 to 609 s each on 16 vCPUs (AMD EPYC, Intel Xeon)."]}